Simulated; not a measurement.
{"formula": "CsRbK2OCl2", "space_group": "I4mm", "property": "refractive index and optical absorption", "method": {"name": "r²SCAN+rVV10 by independent particles, moved to HSE06's gap, without excitons, local fields, phonons or spin–orbit coupling", "program": "dft", "known_error": "In our tests on 54 crystals with direct gaps over 1.2 eV, it missed the refractive index measured below the gap by 3% on average, while Abbe numbers were about a quarter too high, and absorption near the edge was often only half the measured."}, "notes": ["The onsets share the error of HSE06's gap. In our tests on 150 semiconductors to which it gave 1 to 4 eV, HSE06 missed the measured gap by 0.3 eV on average, and was up to about 1 eV too narrow in ionic ones.", "The remaining notes are on the crystal's structure and ground state.", "The gap in r²SCAN+rVV10 is typically 20 to 30% too narrow, by our tests."], "values": {"refractive_index_at_long_wavelengths": 1.61, "electronic_permittivity": 2.58, "refractive_index_at_589_nm": 1.65, "refractive_index_at_589_nm_by_polarisation": {"across c": 1.61, "along c": 1.72}, "birefringence_at_long_wavelengths": 0.087, "birefringence_at_589_nm": 0.116, "abbe_number": null, "onset_of_direct_absorption_at_1_per_μm_eV": 2.67, "onset_above_band_gap_eV": 0.35, "onset_of_direct_absorption_at_10_per_μm_eV": 5.56, "direct_absorption_at_589_nm_per_μm": 0, "efficiency_of_an_ideal_solar_cell_0.5_μm_thick_by_direct_absorption_percent": 8.9}, "structure": {"cell": {"a": 5.092, "c": 16.806}, "sites": [["Cs", "2a", 0, 0, 0], ["Rb", "2a", 0, 0, 0.3201], ["K", "4b", 0, 0.5, 0.1614], ["O", "2a", 0, 0, 0.1624], ["Cl", "2a", 0, 0, 0.5255], ["Cl", "2a", 0, 0, 0.7899]], "relaxed_in": "r²SCAN+rVV10", "starting_structure": "a calculated one from the Open Quantum Materials Database"}, "ground_state": {"method": "r²SCAN+rVV10", "program": "dft", "energy_above_hull_meV_per_atom": 19, "magnetic_order": "none"}, "notes_on_the_results": {"notes": ["Every transition is moved up by 0.94 eV, which makes the least direct gap 2.32 eV, as in HSE06. That is also its band gap.", "The transition across r²SCAN+rVV10's least direct gap, at Γ, is weak: its Kane energy 2|p|²/m is 0.11 eV, as a mean over polarisations (0.17 across c and 0.00 along c). That is summed over the 2 transitions within about 0.03 eV of the lowest. No transition at that point up to 3.0 eV higher has a mean Kane energy of 1 eV.", "Direct absorption that is under 1 per μm, but can still matter in a thick piece, begins at the least direct gap of 2.32 eV.", "Some polarisation reaches 1 per μm at 2.65 eV, and at 3.87 eV all of them do, a spread of 1.23 eV. By axis, it is first reached at 3.87 eV across c and 2.65 eV along c.", "Up to 9 eV, the mean ε₂, smoothed by 0.1 eV, has peaks of 0.40 at 4.9 eV and 2.5 at 8.1 eV.", "The mean index rises by 0.0406 from 656 to 486 nm, for an Abbe number of 15.9, which doesn't count, since the crystal absorbs at or near those wavelengths.", "Sunlight (AM1.5G) offers 8.6 mA/cm² above the band gap of 2.32 eV, of which a film 500 nm thick on a mirror, with no reflection at its front, absorbs 4.8. With only the radiative loss of a perfect absorber with that gap, a film's efficiency would be 8.9%."]}, "run_times": {"this_property": ["HSE06 single point with band energies (7 atoms, 64 k-points, bands at 1 k-point): 21 s on 16 vCPUs (Intel Xeon).", "r²SCAN+rVV10 single point with independent-particle optics (7 atoms, 72 k-points, 67 bands, k·p interpolation between the k-points): 26 s on 4 vCPUs (Intel Xeon).", "r²SCAN+rVV10 single point with independent-particle optics (7 atoms, 72 k-points, 1 k-point for the optics, 12 empty bands): 23 s on 4 vCPUs (Intel Xeon).", "Together these used 8.9 vCPU-minutes."]}}